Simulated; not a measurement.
{"formula": "Ho3SbO3", "space_group": "C2/m", "property": "Bader charges", "method": {"name": "r²SCAN, with Bader's analysis of the density", "program": "our DFT code", "known_error": "In our tests on ten compounds of lanthanides with 4f in the core, our DFT code's charge on the lanthanide was 0.03 to 0.08 e higher than VASP's, and no other element's differed by more."}, "notes": ["Sites are numbered by element in the order of the structure's list, and are given only where an element's atoms differ by 0.05 e or more.", "A Bader charge is not an oxidation state: in a salt it's usually smaller, and in an alloy it also counts how the atoms share the space.", "Our own script averages the atoms' charges, and gives any maximum of the density on a bond between two like atoms of a non-metal or metalloid to those atoms.", "The values leave out spin–orbit coupling.", "The remaining notes are on the crystal's structure and ground state.", "Ho is calculated as trivalent, with its 4f electrons held in the core, so their moment and levels are left out. Its PAW file is pslibrary's, regenerated with an added f projector that was set by agreement with VASP.", "The ground state's values with spin–orbit coupling are our DFT code's without it, plus the changes that VASP finds in r²SCAN, since our DFT code can't add it with our PAW files that hold 4f electrons in the core."], "structure": {"cell": {"a": 12.964, "b": 3.83, "c": 11.606, "beta": 118.51}, "sites": [["Ho", "4i", 0.1205, 0, 0.4414], ["Ho", "4i", 0.129, 0, 0.9005], ["Ho", "4i", 0.344, 0, 0.7934], ["Sb", "4i", 0.3806, 0, 0.3189], ["O", "4i", 0.0629, 0, 0.1938], ["O", "4i", 0.3106, 0, 0.5911], ["O", "4i", 0.3374, 0, 0.9862]], "relaxed_in": "r²SCAN", "starting_structure": "a measured one from the Crystallography Open Database"}, "values": {"mean_charges_e": {"Ho": 2.02, "Sb": -1.71, "O": -1.45}, "charges_of_unlike_sites_e": {"O1": -1.45, "O2": -1.42, "O3": -1.47}, "mean_basin_volumes_Å3": {"Ho": 14.8, "Sb": 38.5, "O": 14.6}}, "ground_state": {"method": "r²SCAN", "program": "our DFT code", "energy_above_hull_meV_per_atom": 37, "magnetic_order_without_4f_moments": "none"}, "notes_on_the_results": {"notes": ["The remaining notes are on the crystal's structure and ground state.", "At its size, the gap in r²SCAN is typically 20 to 40% too narrow, by our tests, and can be under half the real one."]}, "run_times": {"this_property": ["Our DFT code, r²SCAN single point with Bader charges (14 atoms, 160 k-points): 34 s on 4 vCPUs (AMD EPYC)."]}}